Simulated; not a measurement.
{"formula": "Ba6Pt3Sb", "space_group": "P2_1/m", "property": "plasma frequency and Fermi velocity", "method": {"name": "r²SCAN", "program": "The DFT code and BoltzTraP2 26.3.1", "known_error": "In our tests on 28 metals, its plasma frequencies missed the measured ones by 13% in the median and were mostly too high, most of all in the magnets Fe and FeSn, at 1.7 and 2.6 times the measured."}, "notes": ["BoltzTraP2 interpolated the bands from 576 irreducible k-points. The sums over the Fermi surface are at 300 K, without spin–orbit coupling. The plasma frequency is Drude's, unscreened. All electrons are taken to have one mean free path λ, which isn't calculated. Correlations that make electrons heavier are left out."], "structure": {"cell": {"a": 12.887, "b": 4.735, "c": 13.299, "beta": 108.13}, "sites": [["Ba", "2e", 0.032, 0.25, 0.3935], ["Ba", "2e", 0.1034, 0.25, 0.9404], ["Ba", "2e", 0.3723, 0.25, 0.5382], ["Ba", "2e", 0.5785, 0.25, 0.9095], ["Ba", "2e", 0.7076, 0.25, 0.2421], ["Ba", "2e", 0.7777, 0.25, 0.7363], ["Pt", "2e", 0.0513, 0.25, 0.164], ["Pt", "2e", 0.3413, 0.25, 0.9153], ["Pt", "2e", 0.8157, 0.25, 0.5022], ["Sb", "2e", 0.4485, 0.25, 0.3008]], "relaxed_in": "r²SCAN", "starting_structure": "a calculated one from the Alexandria database"}, "values": {"plasma_frequency_eV": 1.38, "rms_fermi_velocity_1e5_m_per_s": 2.4, "resistivity_times_mean_free_path_1e-16_ohm_m2": 66.6, "lowest_plasma_frequency_eV": 1.06, "highest_plasma_frequency_eV": 1.7, "resistivity_times_mean_free_path_along_best_axis_1e-16_ohm_m2": 45.1, "resistivity_times_mean_free_path_along_worst_axis_1e-16_ohm_m2": 105}, "ground_state": {"method": "r²SCAN", "program": "dft", "energy_above_hull_meV_per_atom": 36, "magnetic_order": "none"}, "notes_on_the_results": {"notes": ["The plasma frequency is 1.70 eV along b, 1.29 at 2° from a and 1.06 at 2° from the normal to the ab plane, with a root mean square of 1.38. On their own k-mesh, these sums have 0.49 states per eV and atom at the Fermi level.", "The resistivity times λ is 45.1 × 10⁻¹⁶ Ω m² along b, 74.8 along a and 105 normal to the ab plane, with a harmonic mean of 66.6."]}, "run_times": {"this_property": ["r²SCAN single point with band energies, 7 runs (20 atoms, 60 k-points): from 32 s (bands at 30 k-points) to 3.6 min (bands at 576 k-points) on 16 vCPUs, summing to 13 min.", "BoltzTraP2, band interpolation and Boltzmann transport, 4 runs (20 atoms, 7 bands): from 2 s (198 irreducible k-points) to 4 s (576 irreducible k-points) on 4 vCPUs (AMD EPYC), summing to 12 s.", "Together these used 3.6 vCPU-hours."]}}